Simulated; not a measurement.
{"film": "amorphous In–Si–Zn oxide (In:Si:Zn = 3:1:2)", "defect": "one H in an oxygen vacancy", "series": "Single H atoms in oxygen vacancies in amorphous In–Si–Zn oxide (In:Si:Zn = 3:1:2), from site to site", "method": "Plane-wave PAW DFT in our DFT code, at the one k-point (¼, ¼, ¼) and at the film's own fixed lattice. r²SCAN found the structures, with the middle of a smooth cutoff at 330 eV in the searches and then at 540 eV. HSE06, DD-PBE0 and HISS are single points at those structures, at 510 eV. DD-PBE0 has 1/ε∞ = 0.282 of exact exchange, by the film's calculated ε∞, and HISS is a double range-separated hybrid. An even number of electrons was relaxed without spin, and then tested for a lower magnetic state in r²SCAN, but in the hybrids only at saddles with a narrow gap. \"HSE06, relaxed\" is no single point, but has each structure converged again in HSE06. At each charge DFT relaxed starting structures about the site, and for a full shell that stayed there a learned potential proposed more. The lowest form at the site was taken, which needn't be the lowest in the cell. Where hops were searched, it then settled, step by step, into any lower minimum that it reaches with its electrons kept, either over less than 0.2 eV or, if that minimum is no hop away, by a way no higher than its lowest hop. Values are for the settled form unless they say otherwise. Only forms with the H on metal were searched, and a hydroxyl beside trapped electrons may lie lower, as one did by 1.1 eV in r²SCAN in a cell of amorphous SnO₂. Further electrons count as the defect's if a metal within 4.2 Å of the H has a good share of them, so their trap may be a new bond beside it. Some starts at −1 moved metals, an O or the H by 1 to 3 Å to make room for one, and how fast such a form arises is unknown. The learned potential followed up only the first round of those starts, and only where that gave a new or lower form. A formation energy has the Fermi level at the conduction edge, counts O from ½O₂ and H from ½H₂ at rest, and has Kumagai and Oba's correction for a charge's images. A level (q/q′) is the Fermi level at which those charges tie. Levels are counted from the same method's conduction edge in the perfect cell, with its atoms at rest, so a negative one is in the gap and a positive one in the band. That edge is at Γ, from a 2×2×2 mesh. Electrons that spread over more than a quarter of the atoms are the band's, and give no value. Atoms' shares and charges, lengths and harmonic wavenumbers are r²SCAN's. A free energy adds the ideal gas and three modes for each atom that comes or goes, and no other change in the film's vibrations or edges. To see whether the glass itself had relaxed, each full shell's form was undone, with any missing O put back in the best of up to 25 holes. A form one hop away wasn't, and may include such a gain. It's the end of one of the lowest few hops, and others may end lower. A metal counts as bonded to O and to H within 2.65 and 2.45 Å for In, 2.15 and 1.95 Å for Si and 2.5 and 2.25 Å for Zn. A bond to O is broken or made if it passes that by 0.15 Å on both sides. Coordinates are in Å from the O, the vacant site, the H or the middle of two H.", "film's_making": "The film is modelled by 6 cubic and periodic cells of 145 atoms, with no surface and no hydrogen of their own. They're fully oxidised (In at +3, Si at +4, Zn at +2), so no cation dopes them, and they have no carriers. A learned potential cooled each from a melt, at 30 K/ps from 1,900 to 700 K, at no pressure. Its cations began mixed at random, and cells so small can't show whether they would separate. r²SCAN relaxed the cells to zero pressure, though a cube keeps a shear stress, mostly of 1 to 2 GPa, and aged them: it put a vacancy (neutral, and +2) or a proton at each O, or a hydride beside each metal atom, relaxed, undid that and relaxed again, and kept forms that were over 0.04 eV lower with no O–O or metal–metal bond. A wider search can still find lower ones. A sputtered or ALD film isn't made so, and its structure may differ.", "known_errors": "A random sample of defects was repeated, across some tens of amorphous oxides of In or Sn with various other cations. At the same structures, 34 r²SCAN levels differed in VASP by 0.03 eV, and 70 formation energies by 0.05 (root mean squares; 2 and 4% of the gap). From each method's conduction edge, 136 levels lay on average 0.53 eV higher in r²SCAN than in the RPA with G₀W₀'s edge, and 0.38 higher in HSE06 (20 and 14% of G₀W₀'s gap). DD-PBE0's and HISS's differed from the RPA's by 2 and 4% of it (root mean squares), though their gaps are 19 and 23% wider. None of those was a one-electron level, or that of a hydroxyl's own search. The following tests are of the same methods in amorphous In–Ga–Zn oxides, and not in this film. At 34 sites r²SCAN's search was repeated with twice the effort and another seed. Of their 60 forms, 49 kept their energy within 0.05 eV. Seven came out lower, by up to 0.4 eV (about 30% of r²SCAN's gap), and four higher, by up to 0.75. Forms in five compositions were relaxed again in cells eight times as large, in r²SCAN at the lower cutoff and with no new search. Some bare vacancies then gave their electrons to the band, and fell by 0.4 to 1.5 eV (30% of r²SCAN's gap or more), so the small cell can hold forms that a film wouldn't. They were all three neutral ones whose filled level lay within 0.3 eV of the conduction edge, three of 13 from there to 0.7, and seven of nine at +1 within 0.6, but none of 13 deeper forms. With electrons kept at the defect, 39 levels moved by 0.05 eV (root mean square; 4% of that gap), and 81 formation energies by 0.06, but 20 others, in which more than five atoms move over 0.5 Å, by 0.18 (15%). Those tests were made before starts that rearrange the film were added at −1. With about twice the starts, that form's energy then stayed within 0.05 eV at 11 of 16 sites, fell at two, by up to 0.7 eV (about half of r²SCAN's gap), and rose at three, by up to 0.5. In cells eight times as large, 20 forms with two electrons trapped beside one H were relaxed again too. Five of the nine whose filled level lay over r²SCAN's conduction edge or within 0.3 eV of it gave them to the band, but none of 11 deeper ones. With their electrons kept, their levels moved by 0.05 eV (root mean square; 3% of r²SCAN's gap).", "lab_check": "Nothing that this method gives for defects in this film has been checked against measurements. Against six measured amorphous oxides with Sn or Mg, HSE06's gaps were on average 31% too narrow, and HISS's and DD-PBE0's 12 and 15% off (root mean squares). What follows is of the same method in oxides of In, Ga and Zn alone. We found no measured thermodynamic level or formation energy of this defect in an amorphous film, so those and their trends with composition are unchecked. In crystalline ZnO, r²SCAN makes H on an O site a shallow donor, as is observed. Five of hydrogen's harmonic wavenumbers in crystalline ZnO and In₂O₃ were 5.3% from measured ones in r²SCAN (root mean square, with the stretches' anharmonicity taken out), which just misses our bar of 5%. This defect's two were 8% low and 5% high. HSE06's gap of amorphous InGaZnO₄ is 21% under measured ones, and DD-PBE0's and HISS's are 8 to 9% over.", "cell": {"atoms": "In30 Si10 Zn20 O85", "side_Å": 12.18, "film's_density_g/cm³": 5.81}, "site": "cell 6, site 122 (In2Zn), an O that was chosen at random, apart from its cell's others", "that_O_in_the_perfect_film": {"its_metals_(and_how_many_O_each_has)": "Zn at 1.94 Å (4 O), In at 2.08 Å (6 O), In at 2.10 Å (5 O)", "Bader_charge_e": -1.28, "electron's_potential_energy_over_the_mean_at_O_eV": 0.54, "atoms_within_3.5_Å_xyz": "O 0.00 0.00 0.00; Zn 1.26 1.46 -0.25; In -0.25 -0.93 1.85; In 0.11 -1.75 -1.16; O -1.01 -2.49 0.59; Zn -1.36 2.32 -1.22; O 2.68 0.81 0.91; O -2.72 1.09 -0.80; O 2.16 -1.22 -1.77; O 1.73 -1.81 1.76; O -0.37 0.82 3.03; O -0.69 -1.05 -2.90; O 1.72 1.50 -2.30; O 0.42 3.16 -0.66; Si -2.60 -2.16 0.45; Zn -3.12 0.86 1.07; O -2.78 -1.06 1.67; In 3.21 -1.25 0.12"}, "cell's_gap_eV": {"r²SCAN": 1.38, "HSE06": 2.5, "DD-PBE0": 3.51, "HISS": 3.37, "HSE06, relaxed": 2.57}, "calculated_static_permittivity_in_the_correction": 13.3, "charges": [{"charge": "+1", "starting_structures": "28", "hydrogen_is": "H on metal", "hydrogen": [{"nearest_O_Å": 2.641, "its_metals": "Zn at 1.78 Å (3 O), In at 1.78 Å (3 O)", "Bader_charge_e": -0.4}], "from_the_chosen_site_Å": 0.68, "film's_change": {"furthest_move": "In by 0.87 Å", "move_over_0.5_Å": "2 In and 2 O", "bonds_broken": "3 In–O"}, "atoms_within_3.5_Å_xyz": "H 0.00 0.00 0.00; Zn 1.43 0.99 -0.39; In 0.22 -1.07 1.41; Zn -1.39 1.62 -1.27; O -2.54 0.26 -0.67; O 0.39 2.55 -0.71; O -0.98 -2.49 0.45; O 2.59 0.13 0.84; O 1.71 0.82 -2.34; O -0.36 0.09 3.02; O 1.89 -2.08 -1.53; O -0.80 -1.63 -2.76; Zn -3.15 0.14 1.16; In -0.09 -3.04 -1.50; O 0.31 2.57 2.30; O 1.75 -2.45 1.78", "H's_wavenumbers_cm⁻¹": [1625, 1048, 476], "formation_energy_eV": {"r²SCAN": 2.85, "HSE06": 2.8, "DD-PBE0": 3.23, "HISS": 3.27, "HSE06, relaxed": 2.85}, "of_which_the_images'_correction_in_r²SCAN_eV": 0.08, "a_lower_form_one_hop_away": {"hop": "from H on metal to a hydroxyl", "barrier_in_r²SCAN_eV": 0.66, "formation_energy_eV": {"r²SCAN": 2.07, "HSE06": 1.88, "DD-PBE0": 2.31, "HISS": 2.41, "HSE06, relaxed": 1.94}}, "to_add_for_a_free_energy_eV": {"for its H, against 0.05 bar of H₂": {"100 °C": 0.31}, "note": "Those two gases can't be in equilibrium together. In H₂, water sets a far lower potential for O, which wasn't calculated."}}, {"charge": "0", "starting_structures": "11, of which 8 gave electrons to the conduction band", "hydrogen_is": "H on metal", "hydrogen": [{"nearest_O_Å": 2.693, "its_metals": "Zn at 1.68 Å (3 O), In at 1.96 Å (5 O)", "Bader_charge_e": -0.46}], "trapped_electrons": {"of_the_highest_filled_level": "In with 4 O has 17% (and gains 0.34 e), In with 5 O has 16% (and gains 0.24 e)", "closest_of_those_metals": "In–In at 2.89 Å, against 3.47 in the perfect film"}, "from_the_chosen_site_Å": 0.34, "film's_change": {"furthest_move": "In by 1.88 Å", "move_over_0.5_Å": "2 In and 4 O", "bonds_broken": "5 In–O and 2 Zn–O", "bonds_made": "8 In–O and 1 Zn–O"}, "trapped_electrons'_Kohn–Sham_level_eV": {"r²SCAN": -0.19, "HSE06": -0.71, "DD-PBE0": -1.59, "HISS": -1.2, "HSE06, relaxed": -0.86}, "formation_energy_eV": {"r²SCAN": 3.56, "HSE06": 3.41, "DD-PBE0": 3.42, "HISS": 3.63, "HSE06, relaxed": 3.41}}, {"charge": "−1", "starting_structures": "72, of which 44 gave electrons to the conduction band, 2 trapped their charge elsewhere in the film and 3 went to another place or bonding", "hydrogen_is": "H on metal", "hydrogen": [{"nearest_O_Å": 2.682, "its_metals": "Zn at 1.72 Å (3 O), In at 2.07 Å (3 O), In at 2.25 Å (5 O)", "Bader_charge_e": -0.48}], "trapped_electrons": {"of_the_highest_filled_level": "In with 3 O has 18% (and gains 0.64 e), In with 4 O has 18% (and gains 0.50 e)", "closest_of_those_metals": "In–In at 2.71 Å, against 3.47 in the perfect film"}, "from_the_chosen_site_Å": 0.54, "film's_change": {"furthest_move": "In by 1.96 Å", "move_over_0.5_Å": "2 In, 4 O and 1 Zn", "bonds_broken": "5 In–O and 2 Zn–O", "bonds_made": "6 In–O"}, "atoms_within_3.5_Å_xyz": "H 0.00 0.00 0.00; Zn 1.06 1.11 -0.76; In 1.07 -0.16 1.77; In 0.08 -2.03 -0.97; O 2.64 0.45 0.09; O 1.39 -2.12 0.89; O -2.67 0.43 -0.78; O 0.11 2.74 -0.93; Zn -1.69 1.88 -1.48; O -0.66 0.36 2.87; O -1.19 -2.74 0.56; O -0.86 -1.37 -2.66; O 1.46 1.07 -2.67; O 2.00 -1.65 -1.96; O 0.05 2.77 2.05; Zn -3.27 0.27 1.05", "H's_wavenumbers_cm⁻¹": [1274, 954, 686], "trapped_electrons'_Kohn–Sham_level_eV": {"r²SCAN": -0.38, "HSE06": -0.98, "DD-PBE0": -1.87, "HISS": -1.48, "HSE06, relaxed": -1.11}, "formation_energy_eV": {"r²SCAN": 3.91, "HSE06": 3.44, "DD-PBE0": 3.0, "HISS": 3.2, "HSE06, relaxed": 3.38}, "of_which_the_images'_correction_in_r²SCAN_eV": 0.12, "to_add_for_a_free_energy_eV": {"note": "Those two gases can't be in equilibrium together. In H₂, water sets a far lower potential for O, which wasn't calculated."}}], "level_(+1/−1)_from_the_conduction_edge_eV": {"r²SCAN": 0.53, "HSE06": 0.32, "DD-PBE0": -0.12, "HISS": -0.03, "HSE06, relaxed": 0.26}, "that_level_with_the_lower_forms_one_hop_away_eV": {"r²SCAN": 0.92, "HSE06": 0.78, "DD-PBE0": 0.34, "HISS": 0.39, "HSE06, relaxed": 0.72}, "stable_charge_at_the_conduction_edge,_before_any_hop": {"r²SCAN": "+1", "HSE06": "+1", "DD-PBE0": "−1", "HISS": "−1", "HSE06, relaxed": "+1"}, "those_methods_agree_on_it": false, "formation_energy_of_this_site's_vacancy_with_no_H,_before_any_settling_elsewhere,_by_charge_eV": {"+2": {"r²SCAN": 2.95, "HSE06": 3.05, "DD-PBE0": 3.91, "HISS": 3.86, "HSE06, relaxed": 3.14}, "0": {"r²SCAN": 2.97, "HSE06": 2.64, "DD-PBE0": 2.68, "HISS": 2.88, "HSE06, relaxed": 2.63}}, "energy_of_filling_it_from_H₂,_for_each_H,_with_electrons_at_the_conduction_edge_eV": {"from charge 0 to +1": {"r²SCAN": -0.12, "HSE06": 0.16, "DD-PBE0": 0.56, "HISS": 0.39, "HSE06, relaxed": 0.22}, "from charge +2 to +1": {"r²SCAN": -0.1, "HSE06": -0.25, "DD-PBE0": -0.67, "HISS": -0.59, "HSE06, relaxed": -0.29}}, "notes": ["At charge 0, in r²SCAN, the highest filled level lies over the conduction edge or within 0.6 eV of it, so in a larger cell the band may take its electrons.", "At charge 0, the program warns of unconfirmed_state in r²SCAN, HSE06, DD-PBE0, HISS and relaxed HSE06.", "In DD-PBE0 and HISS, the other charge is the stable one after that hop."], "note_on_the_runs": "A run of rough relaxations has up to four, with the time of all and the steps of the longest.", "run_times": ["rough r²SCAN relaxations of a search, in our DFT code, 53 runs (145 atoms): 35 to 2,352 s each on 4 vCPUs (AMD EPYC, Intel Xeon).", "relaxations with a learned potential, and not DFT, 2 runs (145 atoms): 7 to 10 s each on one shared H100.", "r²SCAN relaxation and single point, in our DFT code, 4 runs (145 atoms): 242 to 1,217 s each on 8 vCPUs (Intel Xeon).", "single points in HSE06, DD-PBE0, HISS, with the search for lower states, in our DFT code, 2 runs (145 atoms): 692 to 4,011 s each on 16 vCPUs (AMD EPYC).", "HSE06 relaxation and single point, in our DFT code, 2 runs (145 atoms): 321 to 2,479 s each on 16 vCPUs (AMD EPYC, Intel Xeon).", "r²SCAN force constants by finite differences, in our DFT code, 3 runs (145 atoms): 257 to 460 s each on 8 vCPUs (Intel Xeon).", "single points in HSE06, DD-PBE0, HISS, with the search for lower states, in our DFT code, 2 runs (145 atoms): 34 to 45 s each on one H100.", "HSE06 relaxation and single point, in our DFT code, 2 runs (145 atoms): 22 to 31 s each on one H100.", "the molecule O₂ in each method, in our DFT code (2 atoms): 42 s on one H200.", "the molecule H₂ in each method, in our DFT code (2 atoms): 59 s on one H200.", "single points in r²SCAN, HSE06, DD-PBE0, HISS, with the search for lower states, in our DFT code (145 atoms): 102 s on one H100.", "single points in HSE06, with the search for lower states, in our DFT code (145 atoms): 30 s on one H100."]}